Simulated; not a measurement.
{"formula": "Ca2Zr3O8", "space_group": "C2/m", "property": "dielectric response", "method": {"name": "r²SCAN perturbation theory, at 0 K", "program": "dft", "known_error": "In our tests against measurements, in r²SCAN, electronic permittivities under 5, in transition metals' compounds, were typically 10% off (4 crystals), and static ones under 20 were 4% off (85, mostly measured at room temperature)."}, "notes": ["The indices and the reflectance, at normal incidence, hold well below the gap and above the vibrations, and the polarisability is by Clausius and Mossotti's relation. A single permittivity is a mean over directions, and the single index and the reflectance follow from the mean electronic permittivity. The principal indices are listed lowest first, and the birefringence is their spread.", "Tensors have x along a and y in the plane of a and b, and a Born tensor is that of the atom at its site's listed position, with a row for each direction of the field. An element's sites are numbered in the structure's order.", "The listed frequencies are harmonic, at Γ and transverse, with each degenerate set given once. Stability away from Γ wasn't calculated.", "The remaining notes are on the crystal's structure and ground state.", "The gap in r²SCAN is typically 20 to 30% too narrow, by our tests."], "caution": "The crystal's structure or ground state is in some doubt; see the notes after the results.", "values": {"static_permittivity": 16.3, "electronic_permittivity": 3.73, "ionic_permittivity": 12.6, "refractive_index": 1.93, "principal_refractive_indices": [1.794, 1.985, 2.006], "birefringence": 0.212, "reflectance_below_the_gap": 0.101, "electronic_polarisability_Å3_per_formula_unit": 21.1, "static_permittivity_tensor": [[12.1, 0, -3.1], [0, 19.0, 0], [-3.1, 0, 17.9]], "electronic_permittivity_tensor": [[3.29, 0, -0.22], [0, 4.02, 0], [-0.22, 0, 3.87]], "born_charges_e": [{"site": "Ca", "mean": 2.52, "tensor": [[2.97, 0, 0.22], [0, 2.24, 0], [0.33, 0, 2.35]]}, {"site": "Zr1", "mean": 4.94, "tensor": [[4.32, 0, -1.6], [0, 4.7, 0], [-2.1, 0, 5.8]]}, {"site": "Zr2", "mean": 4.68, "tensor": [[2.9, 0, -0.32], [0, 6.18, 0], [-0.21, 0, 4.96]]}, {"site": "O1", "mean": -2.49, "tensor": [[-1.73, 0, 0.17], [0, -2.74, 0], [0.24, 0, -2.99]]}, {"site": "O2", "mean": -2.36, "tensor": [[-2.18, 0, 0.53], [0, -3.49, 0], [0.49, 0, -1.4]]}, {"site": "O3", "mean": -2.41, "tensor": [[-2.06, -0.55, 0.1], [-0.6, -2.27, 0.4], [0.09, 0.38, -2.91]]}], "infrared_active_frequencies_cm-1": [129, 167, 195, 220, 222, 256, 290, 292, 306, 316, 366, 423, 447, 456, 463, 515, 548, 629], "permittivity_that_each_adds": [0.02, 0.3, 0.19, 1.51, 0.56, 3.34, 0.7, 1.46, 2.13, 0.63, 0.08, 0.52, 0.1, 0.73, 0.0, 0.07, 0.2, 0.02], "other_optical_frequencies_cm-1": [109, 179, 187, 207, 229, 238, 277, 337, 372, 374, 418, 434, 447, 482, 530, 543, 640, 644], "highest_polar_longitudinal_frequency_cm-1": 687}, "structure": {"cell": {"a": 11.301, "b": 6.514, "c": 5.422, "beta": 111.2}, "sites": [["Ca", "4i", 0.2799, 0, 0.849], ["Zr", "2a", 0, 0, 0], ["Zr", "4h", 0, 0.2639, 0.5], ["O", "4i", 0.1017, 0, 0.4138], ["O", "4i", 0.3968, 0, 0.5687], ["O", "8j", 0.1109, 0.2185, 0.8974]], "relaxed_in": "r²SCAN", "starting_structure": "a calculated one from the Open Quantum Materials Database"}, "ground_state": {"method": "r²SCAN", "program": "dft", "energy_above_hull_meV_per_atom": 59, "magnetic_order": "none"}, "notes_on_the_results": {"notes": ["Of the 12.6 that the ions add to the mean permittivity, 3.34 comes from the vibration at 256 cm⁻¹ (kinetic energy 61% O, 27% Zr and 11% Ca), 2.13 from that at 306 cm⁻¹ (86% O and 14% Zr) and 1.51 from that at 220 cm⁻¹ (60% Ca and 32% O). The lowest vibration that adds 0.1 or more is at 167 cm⁻¹ (59% Zr and 35% Ca), and adds 0.30. The polar vibrations' mean frequency, weighted by what each adds and taken over inverse squares, is 270 cm⁻¹.", "The lowest optical vibration's kinetic energy is 81% Zr and 14% Ca, and the highest one's 100% O.", "The structure's symmetry forbids piezoelectricity.", "The remaining notes are on the crystal's structure and ground state.", "Learned potentials relaxed some other structures of this formula and put them higher, and DFT didn't calculate them, so one may still be lower."]}, "run_times": {"this_property": ["r²SCAN DFPT Γ-point phonons, permittivity and Born charges with their ground state (13 atoms, 60 k-points, further k-points of its own for the field's response): 16 s on 16 vCPUs (AMD EPYC)."]}}